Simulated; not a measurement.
{"formula": "TaCo2Cu", "space_group": "P4/mmm", "property": "orbital make-up of the electronic states", "method": {"name": "r²SCAN, with Löwdin's projections of the states", "program": "our DFT code", "known_error": "In our tests on 61 crystals, our DFT code and VASP agreed within 0.05 eV on a centre and 1 point on a share nine times in ten, but another choice of orbitals often changes a share by 10 to 60% of itself, and typically moves a centre by 0.1 eV, or by 0.3 for an early metal's d and 0.7 for a metal's p."}, "notes": ["Our DFT code projects the states on free atoms' orbitals, made orthogonal by Löwdin's method, and our own script averages over energy, so counts and shares are approximate.", "A shell's centre is the mean energy of the middle 80% of its filled states, over all its element's atoms, and its marks are the means around their 10% and 90% points. Its count includes its share of the bonds, so a formally empty shell has one too.", "Energies are from the Fermi level, and states are counted down to −12 eV, or −17 for Ta 5d. A shell may have gaps between its marks, so its centre is a mean and needn't be a level. Weight in a distant band can pull a mark far out, and the centre too.", "Densities of states are of both spins, and are converged to about 5%, except beside narrow peaks and in dips. Those at the Fermi level are averaged over about 0.1 eV, so beside a steep edge they take in its tail.", "The rest of the states lies in shells that aren't named, such as most elements' outer s, or in no orbital, as between the atoms. Most metals' empty p shells aren't projected on, so their neighbours' counts and shares take in part of that weight.", "These states are calculated without spin–orbit coupling, which would split Ta 5d.", "The remaining notes are on the crystal's structure and ground state.", "r²SCAN puts the magnetic metals Cr, Fe and Co too low in energy beside many of their compounds, so one that has been made can seem unstable, most of all where that element is among its competing phases."], "caution": "The crystal's structure or ground state is in some doubt; see the notes after the results.", "structure": {"cell": {"a": 3.81, "c": 3.334}, "sites": [["Ta", "1a", 0, 0, 0], ["Co", "2e", 0, 0.5, 0.5], ["Cu", "1c", 0.5, 0.5, 0]], "relaxed_in": "r²SCAN", "starting_structure": "a calculated one from the Alexandria database"}, "values": {"filled_shells": {"Ta 5d": {"electrons_per_atom": 4.1, "centre_eV": -3.64, "lower_mark_eV": -5.6, "upper_mark_eV": -1.5}, "Co 3d": {"electrons_per_atom": 8.0, "centre_eV": -2.17, "lower_mark_eV": -4.3, "upper_mark_eV": -0.8}, "Cu 3d": {"electrons_per_atom": 9.6, "centre_eV": -3.8, "lower_mark_eV": -5.0, "upper_mark_eV": -2.1}}, "states_at_the_fermi_level_per_eV_per_atom": 0.12, "mean_states_per_eV_per_atom_in_ranges_from_the_fermi_level": {"−1.5 to 0 eV": 1.05, "−0.3 to 0 eV": 0.13, "0 to 0.3 eV": 0.17, "0 to 1.5 eV": 0.99}, "shares_at_the_fermi_level_percent": {"Co 3d": 38, "Ta 5d": 35, "Cu 3d": 10, "the rest": 18}, "states_at_the_fermi_level_per_eV_per_atom_of_its_element": {"Ta 5d": 0.17, "Co 3d": 0.09, "Cu 3d": 0.047}}, "ground_state": {"method": "r²SCAN", "program": "our DFT code", "energy_above_hull_meV_per_atom": 92, "magnetic_order": "antiferromagnetic"}, "notes_on_the_results": {"notes": ["Within 1.5 eV of the Fermi level the density of states, per eV and atom and averaged over about 0.1 eV, is highest (1.87) at −1.35 eV. Within 1.5 eV of the Fermi level it is lowest (0.097) at −0.05 eV.", "The remaining notes are on the crystal's structure and ground state.", "Another structure of this formula, one built by analogy with a form of TaRh₂Cu, in space group Fm-3m, lies 58 meV per atom below the crystal.", "DFT often gives a metal weak moments that the real one lacks, so this one's may not be real."]}, "run_times": {"this_property": ["Our DFT code, r²SCAN single point with density of states (8 atoms, 486 k-points, 2,890-point k-mesh for the density of states, spin-polarised): 19 s on 16 vCPUs (AMD EPYC)."]}}